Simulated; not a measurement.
{"formula": "(NH4)4HgBr6", "space_group": "P4/mnc", "property": "band gap under pressure", "method": {"name": "r²SCAN+rVV10, from cells of slightly less and more volume with the shape and atoms relaxed, at 0 K", "program": "dft", "known_error": "In our tests of r²SCAN on nine mostly stiff crystals without moments, the gap's dE/d ln V was on average 1.0 eV from the measured one and its dE/dP 7 meV per GPa, though a soft crystal's error per GPa can be many times that."}, "notes": ["Its molecules, chains or layers are only weakly bound to one another, so the modulus, and any slope per GPa, is rough.", "The slopes leave out spin–orbit coupling, which can change them.", "The remaining notes are on the crystal's structure and ground state.", "In a crystal of molecules, the gap in r²SCAN+rVV10 was typically 35 to 45% narrower than by G₀W₀ in our tests."], "caution": "Some of these results are doubtful; see the notes after them.", "values": {"gap_slope_with_pressure_meV_per_GPa": -31.1, "gap_slope_with_log_volume_eV": 0.55, "least_direct_gap_slope_with_log_volume_eV": 0.27, "hydrostatic_bulk_modulus_GPa": 17.6}, "structure": {"cell": {"a": 9.006, "c": 8.802}, "sites": [["N", "8g", 0.1443, 0.6443, 0.25], ["H", "16i", 0.0549, 0.6427, 0.1762], ["H", "16i", 0.142, 0.741, 0.3111], ["Hg", "2a", 0, 0, 0], ["Br", "4e", 0, 0, 0.2883], ["Br", "8h", 0.1351, 0.3246, 0]], "relaxed_in": "r²SCAN+rVV10", "starting_structure": "a calculated one from the Materials Project"}, "ground_state": {"method": "r²SCAN+rVV10", "program": "dft", "energy_above_hull_meV_per_atom": 3, "band_gap_eV": 2.5, "band_gap_with_spin_orbit_eV": 2.46, "magnetic_order": "none"}, "notes_on_the_results": {"notes": ["With 2% less and more volume (steps of 0.02 in ln V), and the shape and atoms relaxed, the pressure changes by +0.37 and −0.33 GPa, which is a bulk modulus of 17.6 GPa. Each 1% of volume changes a by 0.35% and c by 0.30%.", "The r²SCAN+rVV10 gap changes by −11 meV when squeezed and by +11 meV when stretched, so dE/d ln V is 0.55 eV and dE/dP is −31.1 meV per GPa.", "The least direct gap changes by −5 meV when squeezed and by +6 meV when stretched, so its dE/d ln V is 0.27 eV and its dE/dP is −15.5 meV per GPa.", "A slope of under 1 eV in the volume is within the method's error, so even its sign is unsure."]}, "run_times": {"this_property": ["r²SCAN+rVV10 relaxation in a fixed cell, 5 runs (54 atoms, 54 k-points): from 16 s (2 steps) to 50 s (5 steps) on 16 vCPUs (Intel Xeon), summing to 2.5 min.", "r²SCAN+rVV10 single point with band energies, 3 runs (54 atoms, 3×3×3 k-mesh, bands at 26 k-points): 9 to 23 s each on 16 vCPUs, summing to 51 s.", "Together these used 54 vCPU-minutes."]}}